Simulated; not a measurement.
{"formula": "MnAlSiO5", "space_group": "Pnnm", "property": "electronic permittivity and Born charges", "method": {"name": "HSE06 perturbation theory, with the ions held, on the structure from r²SCAN+U (U = 1.7 eV on Mn), in its magnetic order", "program": "dft", "known_error": "In our tests of HSE06 on 15 magnetic insulators, beside four in which it gave no value or didn't finish, the electronic permittivity was typically 6% from the measured one, and no crystal's mean error was much over 10%, except in two compounds of Eu, whose values were 20 and 51% too high."}, "notes": ["The indices and the reflectance, at normal incidence, hold well below the gap and above the vibrations, and the polarisability is by Clausius and Mossotti's relation. A single permittivity is a mean over directions, and the single index and the reflectance follow from the mean electronic permittivity. The principal indices are listed lowest first, and the birefringence is their spread.", "Tensors have x along a and y in the plane of a and b, and a Born tensor is that of the atom at its site's listed position, with a row for each direction of the field. An element's sites are numbered in the structure's order.", "The structure's stability wasn't tested in HSE06.", "The remaining notes are on the crystal's structure and ground state.", "In our tests on oxides, the gap in r²SCAN with a U missed measured ones by 0.5 eV on average, and was about as often too wide as too narrow.", "r²SCAN+U can choose the wrong magnetic order, or give one to a crystal that really has none."], "structure": {"cell": {"a": 8.027, "b": 8.114, "c": 5.65}, "sites": [["Mn", "4e", 0, 0, 0.2434], ["Al", "4g", 0.1233, 0.3637, 0], ["Si", "4g", 0.2511, 0.7444, 0], ["O", "4g", 0.0736, 0.1388, 0], ["O", "4g", 0.1052, 0.6012, 0], ["O", "4g", 0.4257, 0.6386, 0], ["O", "8h", 0.2489, 0.8557, 0.2382]], "relaxed_in": "r²SCAN+U (U = 1.7 eV on Mn)", "starting_structure": "a calculated one from the Materials Project"}, "values": {"electronic_permittivity": 3.08, "refractive_index": 1.76, "principal_refractive_indices": [1.693, 1.734, 1.836], "birefringence": 0.143, "reflectance_below_the_gap": 0.075, "electronic_polarisability_Å3_per_formula_unit": 9.0, "electronic_permittivity_tensor": [[2.87, 0, 0], [0, 3.01, 0], [0, 0, 3.37]], "born_charges_e": [{"site": "Mn", "mean": 3.01, "tensor": [[2.45, -0.09, 0], [-0.33, 2.46, 0], [0, 0, 4.12]]}, {"site": "Al", "mean": 3.1, "tensor": [[3.01, 0.36, 0], [0.03, 3.58, 0], [0, 0, 2.7]]}, {"site": "Si", "mean": 3.3, "tensor": [[3.36, -0.39, 0], [-0.81, 3.43, 0], [0, 0, 3.11]]}, {"site": "O1", "mean": -1.85, "tensor": [[-1.24, -0.3, 0], [-0.18, -2.12, 0], [0, 0, -2.17]]}, {"site": "O2", "mean": -1.86, "tensor": [[-2.19, -0.31, 0], [-0.03, -2.34, 0], [0, 0, -1.04]]}, {"site": "O3", "mean": -1.96, "tensor": [[-1.85, 0.82, 0], [0.72, -1.66, 0], [0, 0, -2.36]]}, {"site": "O4", "mean": -1.87, "tensor": [[-1.76, 0.39, -0.32], [0.47, -1.67, -0.45], [-0.36, -0.43, -2.18]]}]}, "ground_state": {"method": "r²SCAN+U", "program": "dft", "energy_above_hull_meV_per_atom": 0, "magnetic_order": "antiferromagnetic"}, "run_times": {"this_property": ["HSE06 single point (32 atoms, 16 k-points, spin-polarised): 3.0 min on 16 vCPUs (AMD EPYC).", "HSE06 DFPT permittivity and Born charges with their ground state (32 atoms, 16 k-points, further k-points of its own for the field's response, spin-polarised): 4.5 min on 32 vCPUs (AMD EPYC).", "Together these used 3.2 vCPU-hours."]}}